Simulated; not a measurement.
{"formula": "Ba2SiO4", "space_group": "Pnma", "property": "relaxed structure and ground state", "method": {"name": "r²SCAN0", "program": "dft", "in_general": "The crystal is relaxed with density functional theory in a plane-wave PAW code, using r²SCAN0, a hybrid of r²SCAN with a quarter of exact exchange, with spin. DFT starts from a learned potential's guess (PET-MAD or PET-OMat) where that lies near the starting structure, and from the starting structure too where the guess goes far. A few collinear magnetic orders are tried wherever a moment survives, and the relaxation keeps the starting symmetry unless such an order lowers it. All this is at 0 K, for perfectly ordered crystals, without zero-point energy, spin–orbit coupling, a Hubbard U or long-range dispersion forces. Here r²SCAN relaxes each crystal first and searches its magnetic orders. r²SCAN0 then relaxes it again on a coarser k-mesh, and its energy is corrected to the usual mesh by the change that r²SCAN shows between the two. In HSE06, where we tested it, that leaves an error of about 2 meV per atom in an insulator, and up to 20 in a metal. Where both functionals give a crystal no moments and a gap of over 0.15 eV, and r²SCAN shows that the coarser mesh displaces its structure, that is corrected in the same way."}, "values": {"volume_Å3_per_atom": 15.78, "density_g_per_cm3": 5.51, "formation_energy_eV_per_atom": -3.309, "band_gap_eV": 7.55, "least_direct_gap_eV": 7.55, "magnetic_order": "none"}, "structure": {"cell": {"a": 7.487, "b": 5.777, "c": 10.213}, "sites": [["Ba", "4c", 0.0087, 0.25, 0.1943], ["Ba", "4c", 0.3391, 0.25, 0.9154], ["Si", "4c", 0.2719, 0.25, 0.5794], ["O", "4c", 0.1942, 0.25, 0.4295], ["O", "4c", 0.488, 0.25, 0.5839], ["O", "8d", 0.193, 0.0195, 0.6497]], "relaxed_in": "r²SCAN0", "starting_structure": "a calculated one from the Materials Project", "before_relaxation": {"space_group": "Pnma", "cell": {"a": 7.559, "b": 5.828, "c": 10.284}, "sites": [["Ba", "4c", 0.0081, 0.25, 0.1937], ["Ba", "4c", 0.3398, 0.25, 0.9149], ["Si", "4c", 0.2717, 0.25, 0.5801], ["O", "4c", 0.1927, 0.25, 0.4303], ["O", "4c", 0.4873, 0.25, 0.5839], ["O", "8d", 0.1935, 0.0198, 0.6509]]}}, "notes_on_the_results": {"notes": ["Relaxed Ba₂SiO₄: space group Pnma, 28 atoms in the primitive cell, 15.78 Å³ per atom, 5.51 g/cm³", "Neighbours: Ba1 has 9 O at 2.67 to 3.10 Å. Ba2 has 10 O at 2.63 to 3.21 Å [1 more O at 3.56 Å]. Si has 4 O (3 at 1.62 and 1 at 1.64 Å) [SiO₄ tetrahedron]. O1 has 1 Si at 1.64 Å and 5 Ba at 2.67 to 3.10 Å. O2 has 1 Si at 1.62 Å and 4 Ba (1 at 2.63, 1 at 2.85 and 2 at 3.10 Å). O3 has 1 Si at 1.62 Å and 5 Ba at 2.69 to 3.21 Å. The shortest Ba–Si distance is 3.24 Å and Ba–Ba 3.77 Å.", "Formation energy: −3.309 eV per atom, from bcc Ba (space group Im-3m), Si (space group Fd-3m) and O₂ molecules.", "Magnetism: no moments.", "r²SCAN had relaxed the crystal to 15.99 Å³ per atom.", "Band gap (r²SCAN0): 7.55 eV, direct, at Γ. On this structure r²SCAN's gap is 5.42 eV, and direct."]}, "run_times": {"this_calculation": ["r²SCAN single point, 2 runs (28 atoms): 15 s (8 k-points) and 72 s (24 k-points, spin-polarised) on 4 vCPUs (Intel Xeon).", "r²SCAN single point, 2 runs (28 atoms, 90 k-points): 12 to 16 s each on 16 vCPUs.", "r²SCAN relaxation (28 atoms, 24 k-points, 6 steps): 45 s on 16 vCPUs (AMD EPYC).", "r²SCAN0 relaxation (28 atoms, 8 k-points, 6 steps): 4.4 min on 16 vCPUs (Intel Xeon).", "r²SCAN single point with band energies (28 atoms, 24 k-points, bands at 57 k-points): 11 s on 16 vCPUs (AMD EPYC).", "r²SCAN single point with band energies (28 atoms, 24 k-points, bands at 4 k-points): 27 s on 4 vCPUs (Intel Xeon).", "r²SCAN0 single point (28 atoms, 18 k-points): 1.7 min on 16 vCPUs (Intel Xeon).", "r²SCAN0 single point with band energies (28 atoms, 18 k-points, bands at 1 k-point): 2.0 min on 16 vCPUs (Intel Xeon).", "Together these used 2.6 vCPU-hours."]}}